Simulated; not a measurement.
{"formula": "LiMnCrO4", "space_group": "Imma", "property": "band gap", "method": {"name": "HSE06, without phonons or spin–orbit coupling", "program": "dft", "known_error": "In our tests on 44 magnetic insulators of 3d metals, HSE06 missed the measured gap, mostly an edge of absorption, by 0.7 eV on average, and was usually too wide."}, "notes": ["Whether the gap is direct is judged in the zone of the magnetic cell, which is twice as large as the crystal's primitive cell and folds its bands.", "Excitations within a partly filled d shell can absorb light far below this gap.", "The remaining notes are on the crystal's structure and ground state.", "A non-collinear magnetic order, of which none was calculated, may be lower.", "r²SCAN+U can choose the wrong magnetic order, or give one to a crystal that really has none."], "structure": {"cell": {"a": 5.752, "b": 5.827, "c": 8.206}, "sites": [["Li", "4e", 0, 0.25, 0.6173], ["Mn", "4c", 0.25, 0.25, 0.25], ["Cr", "4a", 0, 0, 0], ["O", "8h", 0, 0.0307, 0.242], ["O", "8i", 0.2305, 0.25, 0.0193]], "relaxed_in": "r²SCAN+U (U = 1.7 eV on Mn and 1 eV on Cr)", "starting_structure": "a calculated one from the Alexandria database"}, "values": {"band_gap_eV": 2.71, "gap_type": "indirect", "least_direct_gap_eV": 2.75, "sizes_of_the_largest_moments_within_atomic_spheres_μB": {"Mn": 2.67, "Cr": 2.42}}, "ground_state": {"method": "r²SCAN+U", "program": "dft", "energy_above_hull_meV_per_atom": 0, "band_gap_eV": 1.37, "magnetic_order": "antiferromagnetic"}, "run_times": {"this_property": ["HSE06 single point with band energies (28 atoms, 24 k-points, bands at 5 k-points, spin-polarised): 39 s on 16 vCPUs (AMD EPYC)."]}}